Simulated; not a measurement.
{"formula": "WSi2", "space_group": "I4/mmm", "property": "relaxed structure and ground state", "method": {"name": "r²SCAN+D3", "program": "dft", "in_general": "The crystal is relaxed with density functional theory in a plane-wave PAW code, using r²SCAN+D3, with spin. That is r²SCAN, a meta-GGA functional, with the D3(BJ) correction for dispersion forces. DFT starts from a learned potential's guess (PET-MAD or PET-OMat) where that lies near the starting structure, and from the starting structure too where the guess goes far. A few collinear magnetic orders are tried wherever a moment survives, and the relaxation keeps the starting symmetry unless such an order lowers it. All this is at 0 K, for perfectly ordered crystals, without zero-point energy, spin–orbit coupling or a Hubbard U. D3 adds an attraction between pairs of atoms, whose strength goes by their elements and their numbers of neighbours. It is used with Becke–Johnson damping and without its three-body term. D4 has one, but its pair terms differ too, since they depend on charges and have other fitted numbers. In the binding between layers, chains or molecules, that difference outweighed the triples in about half of 38 crystals that we compared. For some elements the pairs' strength can change abruptly with the number of neighbours, which put steps of up to 75 meV per atom in the energies of their measured crystals as we scaled the cells. Such steps turned up with Cr, Mn, Fe, Co, Ni, Ge, Mo, Tc, Ru, Pd, In, Sn, W, Re, Tl and Pb, though seldom with some of them."}, "notes": ["The dispersion term of r²SCAN+D3 can change abruptly with an atom's number of neighbours. As we scaled measured crystals' cells, this put steps of up to 8 meV per atom in the energies of some with W. We didn't check this crystal or its elements' references for such a step. One could make its cell and energy wrong."], "values": {"volume_Å3_per_atom": 13.23, "density_g_per_cm3": 10.04, "formation_energy_eV_per_atom": -0.378, "band_gap_eV": 0.0, "magnetic_order": "none"}, "structure": {"cell": {"a": 3.195, "c": 7.773}, "sites": [["W", "2a", 0, 0, 0], ["Si", "4e", 0, 0, 0.3347]], "relaxed_in": "r²SCAN+D3", "starting_structure": "a measured one from the Crystallography Open Database", "before_relaxation": {"space_group": "I4/mmm", "cell": {"a": 3.214, "c": 7.83}, "sites": [["W", "2a", 0, 0, 0], ["Si", "4e", 0, 0, 0.3347]]}}, "measured": ["Measured at an unlisted temperature: a = 3.214 Å and c = 7.830 Å (Materials Research Society Symposia Proceedings 646 N4.3.1, 2001; COD 1532195). The relaxed volume is 1.9% smaller. In the measured cell, the relaxed fractional coordinates put every atom within 0.01 Å of its measured place."], "notes_on_the_results": {"notes": ["Relaxed WSi₂: space group I4/mmm, 3 atoms in the primitive cell, 13.23 Å³ per atom, 10.04 g/cm³", "Neighbours: W has 10 Si at 2.60 Å and 4 W at 3.20 Å. Si has 5 Si (1 at 2.57 and 4 at 2.61 Å) and 5 W at 2.60 Å.", "Formation energy: −0.378 eV per atom, from bcc W (space group Im-3m) and Si (space group Fd-3m).", "Magnetism: no moments. No lower state came from starting with parallel spins.", "Band gap (r²SCAN+D3): none, so it is a metal. Its electrons could fill whole bands, but these overlap the next by at least 1.35 eV. The density of states at the Fermi level, averaged over about 0.1 eV, is 0.06 per eV per atom."]}, "run_times": {"this_calculation": ["r²SCAN+D3 single point, 4 runs (3 atoms): from 2 s (864 k-points, light settings) to 5 s (864 k-points, spin-polarised, light settings) on 4 vCPUs (AMD EPYC), summing to 14 s.", "r²SCAN+D3 relaxation (3 atoms, 972 k-points, 5 steps): 9 s on 4 vCPUs (AMD EPYC).", "r²SCAN+D3 relaxation (3 atoms, 5,400 k-points, 6 steps): 12 s on 16 vCPUs (Intel Xeon).", "r²SCAN+D3 single point with band energies (3 atoms, 1,125 k-points, bands at 460 k-points): 5 s on 4 vCPUs (AMD EPYC).", "s-dftd3, D3 dispersion energies at several volumes (3 atoms): 2 s on 4 vCPUs (AMD EPYC).", "Together these used 5.2 vCPU-minutes."]}}